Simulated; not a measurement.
{"formula": "MgZnTe2", "space_group": "Pna2_1", "property": "relaxed structure and formation energy", "method": {"name": "r²SCAN+rVV10", "program": "dft"}, "notes": ["A learned potential took the relaxation's first steps, and DFT finished it. No distortion of lower symmetry was looked for, except any that an order of spins or orbitals brings, so the crystal may be unstable against one.", "The values with spin–orbit coupling rest on a further run, with no atom moved. All the others leave it out.", "The hull is built from a list of measured and predicted phases of these elements, in the same method. Most of those were relaxed by a learned potential and then loosely by DFT, which in a few left the potential's cell as it was.", "A label such as Te1 counts that element's sites, in the structure's order.", "The formation energy is relative to hcp Mg, hcp Zn and trigonal Te.", "The gap in r²SCAN+rVV10 is typically 20 to 30% too narrow, by our tests.", "With spin–orbit coupling a gap in r²SCAN+rVV10 is usually too narrow, so it needn't be nearer the real one than the gap without."], "structure": {"cell": {"a": 7.643, "b": 8.867, "c": 7.255}, "sites": [["Mg", "4a", 0.0863, 0.1233, 0], ["Zn", "4a", 0.0795, 0.6258, 0.0014], ["Te", "4a", 0.0734, 0.6169, 0.3659], ["Te", "4a", 0.0925, 0.1337, 0.3842]], "relaxed_in": "r²SCAN+rVV10", "before_relaxation": {"source": "a calculated one from the Alexandria database", "space_group": "Pna2_1", "cell": {"a": 7.755, "b": 8.985, "c": 7.345}, "sites": [["Mg", "4a", 0.0869, 0.1232, 0], ["Zn", "4a", 0.0806, 0.6254, 0.0013], ["Te", "4a", 0.0736, 0.6177, 0.3668], ["Te", "4a", 0.0913, 0.1334, 0.3841]]}}, "values": {"formation_energy_eV_per_atom": -0.764, "energy_above_hull_meV_per_atom": 17, "cohesive_energy_eV_per_atom": 2.89, "band_gap_eV": 2.49, "gap_is_direct": true, "least_direct_gap_eV": 2.49, "density_g_per_cm3": 4.66, "volume_Å3_per_atom": 30.73, "magnetic_order": "none", "formation_energy_with_spin_orbit_eV_per_atom": -0.755, "band_gap_with_spin_orbit_eV": 2.24, "least_direct_gap_with_spin_orbit_eV": 2.24, "dimensions_of_bonding": 3, "is_polar": true, "nearest_neighbours_Å": {"Zn–Te": 2.64, "Mg–Te": 2.78}, "neighbours": {"Mg": "4 Te (2 at 2.78 and 2 at 2.79 Å) [MgTe₄ tetrahedron]", "Zn": "4 Te (1 at 2.64 and 3 at 2.65 Å) [ZnTe₄ tetrahedron]", "Te1": "2 Zn at 2.64 and 2.65 Å and 2 Mg at 2.78 Å", "Te2": "2 Zn at 2.65 Å and 2 Mg at 2.79 Å"}, "lowest_mixture_of_other_formulas": [{"formula": "MgTe", "space_group": "P6_3mc", "share_of_atoms": 0.5, "formation_energy_eV_per_atom": -1.029, "structure_is_from": "the Materials Project"}, {"formula": "ZnTe", "space_group": "F-43m", "share_of_atoms": 0.5, "formation_energy_eV_per_atom": -0.534, "structure_is_from": "the Materials Project"}], "energy_above_that_mixture_meV_per_atom": 17}, "notes_on_the_results": {"notes": ["Through its 4 Te, Mg shares corners with 4 Mg (Mg–Te–Mg 105 to 106°) and 8 Zn. Through its 4 Te, Zn shares corners with 8 Mg and 4 Zn (Zn–Te–Zn 113 to 114°).", "Another structure of this formula, one from Alexandria in space group I-42d, lies 1 meV per atom below the crystal, which counts as a tie, and has nearly the same volume.", "No moments survive from a start with parallel spins.", "The band gap is direct, at Γ."], "on_the_method": {"known_error": "On compounds with a large volume per atom in our tests, it missed measured formation enthalpies by 0.06 eV per atom and volumes by 1.7% on average. Its competing phases and elements may have used any of our builds. Put on one zero, their energies agreed within 0.13 meV per atom in nine of ten, but about one magnetic run in fifty ended in another state."}}, "run_times": {"relaxation_and_ground_state": ["The learned potential PET-MAD, first guess at the structure, which DFT may not use (16 atoms): 9 s on 4 vCPUs (AMD EPYC).", "r²SCAN+rVV10 single point, 2 runs (16 atoms): 16 s (3×3×3 k-mesh) and 38 s (24 k-points, spin-polarised) on 4 vCPUs (AMD EPYC).", "r²SCAN+rVV10 single point (16 atoms, 96 k-points): 14 s on 16 vCPUs (AMD EPYC).", "r²SCAN+rVV10 relaxation (16 atoms, 24 k-points, 4 steps): 14 s on 16 vCPUs (AMD EPYC).", "r²SCAN+rVV10 single point with band energies (16 atoms, 24 k-points, bands at 57 k-points): 20 s on 16 vCPUs (AMD EPYC).", "r²SCAN+rVV10 single point with band energies (16 atoms, 24 k-points, bands at 4 k-points): 20 s on 4 vCPUs (AMD EPYC).", "r²SCAN+rVV10+SOC single point with band energies, 2 runs (16 atoms, 3×3×3 k-mesh): 16 s (bands at 13 k-points) and 23 s (with a search for the band edges over many further k-points) on 16 vCPUs (AMD EPYC).", "Together these used 29 vCPU-minutes."]}}